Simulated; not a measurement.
{"formula": "SrMoO4", "space_group": "I4_1/a", "property": "point defect", "of": {"defect": "interstitial H"}, "method": {"name": "DD-RSH-CAM supercell at one k-point, with the atoms held where r²SCAN left them after a search in PBEsol, and corrected for its size", "program": "VASP 6.6.1, with our DFT code for the band gap and the permittivities, and pydefect 0.10.1 for the correction", "known_error": "This sort of defect wasn't checked systematically, but donors' levels deeper than 0.1 eV were 0.4 eV from measured ones on average, and anion vacancies' 0.2 eV."}, "notes": ["Charges from +1 to −1 were calculated, in a supercell of 60 atoms whose images lie 10.4 Å apart. There, at one mean-value k-point, away from Γ, VASP relaxed ten defect structures with PBEsol, and then, with r²SCAN, the best at each charge that the defect held. A relaxation stops, often at its first step in the second functional, once it is predicted to gain under 4 meV more in the first or 8 meV in the second, and that gain is counted. One that runs out of steps may have up to 50 meV left. The size correction (after Kumagai and Oba) uses a static permittivity of 7.9 to 9.9 by axis.", "VASP then ran DD-RSH-CAM on three of the defect's structures and on the perfect cell, with the atoms held. Those are the states that were stable in r²SCAN or might become so, and the hybrid hasn't tested any other charge. The valence-band top is the perfect cell's highest level, moved by r²SCAN's step from its k-point to the true top, and the gap of 7.0 eV is DD-RSH-CAM's by our DFT code. DD-RSH-CAM's share of exact exchange falls from 100% at short range to 29% at long range, which is the inverse of the crystal's electronic permittivity, and is half way between at 0.3 Å. Where a band edge is made of d levels whose shell isn't full, DD-RSH-CAM's gap can be far too wide: by 1 to 3 eV in the monoxides from MnO to NiO (Liu et al., 2020, J. Phys.: Condens. Matter 32, 015502). In our tests it is 0.7 eV too wide in TiO₂, whose shell is empty, and in LiCoO₂, whose cobalt has no moment, it is 6.5 eV where HSE06 gives 4.2.", "Only its likeliest places were calculated, so a lower one may have been missed. Only the nearest neighbours are listed, so longer bonds may be left out.", "The remaining notes are on the crystal's structure and ground state.", "In a wide-gap oxide of Ti, V, Nb, Ta, Mo or W, the gap in r²SCAN is typically 0 to 15% below the measured edge of absorption, by our tests."], "caution": "Some of these results are doubtful; see the notes after them.", "values": {"host_band_gap_eV": 7.02, "stable_charges": [1, 0, -1], "transition_levels": [{"charges": "+1/0", "above_valence_band_eV": 4.72, "below_conduction_band_eV": 2.3}, {"charges": "0/-1", "above_valence_band_eV": 6.51, "below_conduction_band_eV": 0.51}]}, "structure": {"origin_choice": 2, "cell": {"a": 5.411, "c": 11.984}, "sites": [["Sr", "4a", 0, 0.25, 0.125], ["Mo", "4b", 0, 0.25, 0.625], ["O", "16f", 0.1379, 0.0137, 0.7065]], "relaxed_in": "r²SCAN", "starting_structure": "a measured one from the Crystallography Open Database"}, "ground_state": {"method": "r²SCAN", "program": "our DFT code", "energy_above_hull_meV_per_atom": 0, "magnetic_order": "none"}, "notes_on_the_results": {"notes": ["As the Fermi level rises through the gap, the defect's charge goes from +1 to 0, then −1. (+1/0) lies 4.72 eV above the valence-band top and 2.30 eV below the conduction-band bottom. (0/−1) lies 6.51 eV above the valence-band top and 0.51 eV below the conduction-band bottom.", "Counting from the valence-band top, the study from r²SCAN's energies, in HSE06's gap of 5.2 eV, has (+1/0) at 3.91 eV; (0/−1) at 4.61 eV. That puts (+1/0) 1.34 eV and (0/−1) 0.64 eV below HSE06's conduction-band bottom.", "At a charge of +1, it has 1 O at 1.03 Å. At a charge of 0, with one unpaired electron and 86% of the atoms' spin on one Mo, it has 1 O at 1.00 Å. At a charge of −1, it has 1 Mo at 1.72 Å.", "At a charge of +1, DD-RSH-CAM leaves a force of 1.3 eV/Å, net of any in the perfect cell, on an atom, so that state might gain up to some tenths of an eV by relaxing.", "In the study in r²SCAN, the last electron at a charge of −1 is bound hardly more deeply, if at all, than one that traps itself in the perfect crystal, which gains 0.76 eV with its self-interaction avoided. So it may belong or pass to the host, and that charge may not be stable.", "The remaining notes are on the crystal's structure and ground state.", "Learned potentials relaxed some other structures of this formula and put them higher, and DFT didn't calculate them, so one may still be lower."]}, "run_times": {"this_property": ["Our DFT code, r²SCAN DFPT permittivity and Born charges with their ground state (12 atoms, 75 k-points, 75-point k-mesh for the density and further k-points of its own for the field's response): 8 s on 16 vCPUs (AMD EPYC).", "Our DFT code, RPA@r²SCAN dielectric matrix at one q-point with its ground state (12 atoms, 4 k-points, 732 empty bands, 150 eV screening cutoff): 10 s on 16 vCPUs (AMD EPYC).", "Our DFT code, DD-RSH-CAM single point (12 atoms, 32 k-points): 21 s on 16 vCPUs (AMD EPYC).", "Our DFT code, DD-RSH-CAM's screened stand-in single point with band energies (12 atoms, 32 k-points, bands at 1 k-point): 27 s on 16 vCPUs (AMD EPYC).", "Our DFT code, r²SCAN single point (12 atoms, 75 k-points): 3 s on 4 vCPUs (AMD EPYC).", "Our DFT code, HSE06 single point with band energies (12 atoms, 32 k-points, bands at 1 k-point): 15 s on 16 vCPUs (AMD EPYC).", "Our DFT code, r²SCAN single point with band energies (12 atoms, 128 k-points, bands at 4 k-points): 11 s on 4 vCPUs (AMD EPYC).", "Our DFT code, r²SCAN DFPT Γ-point phonons, permittivity and Born charges with their ground state (12 atoms, 75 k-points, 75-point k-mesh for the density and further k-points of its own for the field's response): 11 s on 16 vCPUs (AMD EPYC).", "pydefect, finite-size charge corrections, 12 runs: 2 to 3 s each on 4 vCPUs, summing to 25 s.", "Its runs, timed or not, include those on the perfect crystal, and the semilocal search for the defect's structures."]}}